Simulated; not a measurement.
{"formula": "RbNa7Co2O6", "space_group": "C2/m", "property": "band gap", "method": {"name": "HSE06, without phonons or spin–orbit coupling", "program": "dft", "known_error": "In our tests on 44 magnetic insulators of 3d metals, HSE06 missed the measured gap, mostly an edge of absorption, by 0.7 eV on average, and was usually too wide."}, "notes": ["Whether the gap is direct is judged in the zone of the magnetic cell, which is twice as large as the crystal's primitive cell and folds its bands.", "Excitations within a partly filled d shell can absorb light far below this gap.", "The remaining notes are on the crystal's structure and ground state.", "r²SCAN can choose the wrong magnetic order, or give one to a crystal that really has none."], "structure": {"cell": {"a": 10.603, "b": 4.408, "c": 10.611, "beta": 91.56}, "sites": [["Rb", "2a", 0, 0, 0], ["Na", "2d", 0, 0.5, 0.5], ["Na", "4i", 0.1408, 0, 0.7193], ["Na", "4i", 0.2326, 0, 0.4056], ["Na", "4i", 0.2738, 0, 0.1066], ["Co", "4i", 0.4153, 0, 0.7626], ["O", "4i", 0.3095, 0, 0.8934], ["O", "4i", 0.3213, 0, 0.6062], ["O", "4i", 0.4181, 0, 0.2736]], "relaxed_in": "r²SCAN", "starting_structure": "a measured one from the Crystallography Open Database"}, "values": {"band_gap_eV": 2.64, "gap_type": "indirect, but nearly direct", "least_direct_gap_eV": 2.66}, "ground_state": {"method": "r²SCAN", "program": "dft", "energy_above_hull_meV_per_atom": 0, "band_gap_eV": 1.22, "magnetic_order": "antiferromagnetic"}, "run_times": {"this_property": ["HSE06 single point with band energies (32 atoms, 24 k-points, bands at 1 k-point, spin-polarised): 6.1 min on 32 vCPUs (AMD EPYC)."]}}